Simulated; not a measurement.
{"step": "CH3NC* → CH3N* + C*", "face": "C49-TiSi₂(021)", "about": "Part of a network of reactions for the thermal atomic layer deposition of TiSi2 on itself. The slab was cut from the crystal at rev-vdW-DF2's lattice (a = 3.537, b = 13.585, c = 3.572 Å), and is 8.6 Å thick, with its lowest 56% of atoms held and Si outermost. In rev-vdW-DF2 it had the lowest surface energy, by only 0.1%, of 34 endings of 9 low-index faces that aren't polar, each in its smallest cell, at chemical potentials midway between those of the film's equilibria with its two neighbouring solids. In rev-vdW-DF2's tests of this slab with Cl, CO and an adatom, a finer k-mesh than the energies' moved an energy of adsorption by up to 0.010 eV (0.7%), a wider cell (where the site was the same) by 0.01 eV (0.8%), and more held layers by 0.04 eV (3.3%), where the percentages are of those energies' mean size. By rev-vdW-DF2's static energies this ending would take up more Si even at the film's Si-poor limit, so a lone fragment here binds to a face that would probably be partly covered. The solid TiSi2 of a cycle's reactions is the usual form, against which this one's static energy is -0.015 eV an atom in rev-vdW-DF2. The film is taken to be this form of the crystal, though it may grow in another, or be amorphous.", "method": "Plane-wave PAW DFT in our DFT code. rev-vdW-DF2 made the structures and vibrations, from starts that learned potentials proposed, and r²SCAN+rVV10, optB88-vdW and RPBE are single points on those structures. optB88-vdW is close kin to rev-vdW-DF2, so their agreement shows little, and RPBE has no dispersion, so it binds large fragments too weakly. A star marks what is adsorbed. Each fragment is alone in its cell on a clean face, where a film that grows is crowded and rough. Energies are electronic, with no zero-point energy unless they say so. The slab is Ti30Si60, with its lowest 50 atoms held, in a cell of 1.36 nm² by 25 Å, with a dipole correction. Its k-mesh is 2×2 shifted for structures and 3×3 for energies, which are extrapolated from a Gaussian smearing of 0.2 eV. Each energy had a search for lower electronic states. rev-vdW-DF2's also tested for a magnet, and the other methods have spin only where it found one. Wavenumbers are with the slab held still, so by the reduced mass the stretch of a bond to one of its atoms is too low, by up to about half where that atom is much the lighter. Reactants and products are each at their lowest found, and apart, from runs that aren't among those timed here. Atoms count as bonded within 1.22 times the sum of their covalent radii plus 0.1 Å, and hollows of different stacking aren't told apart.", "search": "The learned potential PET-MAD began 18 scans and 40 guesses with the bonds half made, and refined the lowest, which it also tried at 24 other places. Another learned potential climbed from 32 copies of the lowest tops. DFT tried 2 of the lowest paths, and a lower one may exist. Moves between sites and conformers are taken to be faster than the step. One calculator jumped between all these structures, which is the likely cause of any warning on its trajectory's energy.", "known_errors": ["Against 15 barriers of small molecules on Ru, Rh, Ir and NiAl, derived from measurements (three are those of functionals that match molecular beams, one of them RPBE), the mean absolute error was 0.41 eV (46% of the mean size) in rev-vdW-DF2, 0.50 (55%) in r²SCAN+rVV10, 0.35 (39%) in optB88-vdW and 0.16 (18%) in RPBE. On average rev-vdW-DF2 put the 7 from the gas 0.56 eV (77%) too low, the 5 splittings on the surface 0.29 eV (31%) too low and the 3 recombinations 0.28 eV (22%) too high. In rev-vdW-DF2, 29 differences between them of over 0.2 eV (0.87 on average) were 58% off, and 86% had the right sign. So rev-vdW-DF2 missed our pass mark (0.2 eV and 25%, with differences under 50% off and 85% right in sign). RPBE met it. Trends between faces are barely tested. No measured case had a halogen, a precursor or a large ligand, or was on Mo or a silicide.", "A random 162 steps were searched again on PET-MAD alone, about three times as hard and from another seed. In rev-vdW-DF2 its top was over 0.1 eV lower (about 14% of a typical barrier) in 24, and that much higher in 11. Only 10 of the lower ones were converged saddles that lead to the products, and those were at most 0.5 eV lower.", "As a test of the program alone, VASP made r²SCAN+rVV10 single points on the same structures for 1099 steps of smaller fragments without spin. Its barriers differed from our DFT code's by a mean 0.004 eV (0.6% of their mean size), and by at most 0.03."], "outcome": "The top is a saddle that was converged on DFT's forces, with a negative curvature along its mode. DFT relaxations from its two sides gave the structures before and after it. Those could stop at 0.05 eV/Å, so either may be a shelf and no true minimum.", "top_above_the_reactants_eV": {"rev-vdW-DF2": 0.8, "r²SCAN+rVV10": 0.82, "optB88-vdW": 0.74, "RPBE": 0.84, "range": "0.10 eV, 12% of their mean size (0.08 eV without RPBE)"}, "reaction_energy_eV": {"rev-vdW-DF2": -1.12, "r²SCAN+rVV10": -1.26, "optB88-vdW": -1.23, "RPBE": -1.06, "range": "0.20 eV, 17% of their mean size (0.14 eV without RPBE)", "signs": "agree"}, "rates": {"about": "By transition-state theory, at kT/h over the highest in free energy of the top and the two sides, with no tunnelling, diffusion or count of equivalent paths. Where two fragments meet, a constant is per site, and is to be multiplied by both coverages. The adsorbate's atoms vibrate harmonically on a rigid slab, with imaginary modes and those under 50 cm⁻¹ raised to that, which understates the entropy of what is loosely bound.", "°C": [200, 300, 400], "forward": {"rev-vdW-DF2_zero_point_change_to_the_top_eV": -0.06, "rev-vdW-DF2_prefactor_over_the_top_at_300_°C_per_s": "1.4e+13", "log10_rate_constant_per_s": {"rev-vdW-DF2": [5.3, 6.7, 7.7], "r²SCAN+rVV10": [5.0, 6.5, 7.6], "optB88-vdW": [5.9, 7.2, 8.1], "RPBE": [4.9, 6.4, 7.4], "range": [1.0, 0.8, 0.7], "range_without_RPBE": [0.9, 0.7, 0.5]}}, "backward": {"rev-vdW-DF2_zero_point_change_to_the_top_eV": -0.04, "rev-vdW-DF2_prefactor_over_the_top_at_300_°C_per_s": "9.9e+12", "log10_rate_constant_per_s": {"rev-vdW-DF2": [-7.1, -3.5, -1.1], "r²SCAN+rVV10": [-8.8, -5.0, -2.3], "optB88-vdW": [-7.7, -4.0, -1.5], "RPBE": [-6.8, -3.3, -0.9], "range": [2.0, 1.7, 1.4], "range_without_RPBE": [1.7, 1.5, 1.2]}}}, "in_rev-vdW-DF2": {"apart": {"CH3NC*": "C to 1 Si and 2 Ti; N to 1 Si and 1 Ti", "CH3N*": "N to 1 Si and 2 Ti", "C*": "C to 2 Si and 2 Ti"}, "along_the_path": {"before": {"eV_against_the_top_on_the_structures_mesh": -0.52, "parting_C1–N2_Å": 1.45, "bonded": "C to 2 Si and 2 Ti; N to 1 Si and 1 Ti"}, "top": {"eV_against_the_top_on_the_structures_mesh": 0.0, "parting_C1–N2_Å": 1.91, "bonded": "C to 2 Si and 2 Ti; N to 1 Si and 2 Ti"}, "after": {"eV_against_the_top_on_the_structures_mesh": -1.33, "parting_C1–N2_Å": 2.72, "bonded": "C to 2 Si and 2 Ti; N to 1 Si and 2 Ti"}}, "at_the_top": {"bonds_to_the_slab_Å": {"C1–Si(s)": [1.84, 1.87], "C1–Ti(s)": [2.17, 2.27], "N2–Si(s)": [1.86], "N2–Ti(s)": [2.11, 2.56]}, "own_bonds_Å": {"N2–C3": 1.48, "C3–H4": 1.1, "C3–H5": 1.1, "C3–H6": 1.1}, "bader_charge_e": -2.68, "bader_charges_e": {"C1": -1.76, "N2": -1.3, "C3": 0.31, "H4": 0.03, "H5": 0.04, "H6": 0.01}, "work_function_eV": {"clean": 4.95, "with_it": 4.59}, "d_band_centre_of_the_bonded_atoms_when_clean_eV": 1.01, "largest_move_of_a_slab_atom_Å": 0.64, "wavenumbers_cm-1": "406i 121 165 181 285 327 397 471 771 1001 1072 1105 1381 1417 1426 2913 2987 3004", "structure_Å": "C1 0.00 0.00 0.28; N2 -1.89 -0.16 0.51; C3 -2.20 -0.58 1.89; H4 -1.46 -1.31 2.25; H5 -3.19 -1.07 1.87; H6 -2.23 0.28 2.58; Ti(s) 1.03 1.00 -1.34; Ti(s) -1.19 -1.40 -1.05; Si(s) -1.11 1.51 0.22; Si(s) 1.24 -1.35 0.15; Ti(s) -3.71 0.78 -1.02"}}, "run_times": ["a search for a fragment's poses with the learned potential PET-MAD (96 atoms): 549 s on 16 vCPUs (AMD EPYC).", "a search for a step's saddles with the learned potential PET-MAD (96 atoms): 688 s on 16 vCPUs (AMD EPYC).", "rev-vdW-DF2 search for a saddle and its ends in our DFT code, with the learned potential PET-MAD choosing the steps (96 atoms): 450 s on 16 vCPUs (AMD EPYC).", "rev-vdW-DF2 relaxation of a slab in our DFT code (90 atoms): 52 s on 16 vCPUs (Intel Xeon).", "rev-vdW-DF2 single point on a slab in our DFT code, with a search for lower electronic states, 3 runs (90 to 96 atoms): 31 to 355 s each on 16 vCPUs (AMD EPYC, Intel Xeon).", "r²SCAN+rVV10 single point on a slab in our DFT code, with a search for lower electronic states, 2 runs (90 to 96 atoms): 119 to 501 s each on 16 vCPUs (AMD EPYC, Intel Xeon).", "optB88-vdW single point on a slab in our DFT code, with a search for lower electronic states, 2 runs (90 to 96 atoms): 33 to 63 s each on 16 vCPUs (AMD EPYC).", "RPBE single point on a slab in our DFT code, with a search for lower electronic states, 2 runs (90 to 96 atoms): 35 to 44 s each on 16 vCPUs (AMD EPYC).", "searches for saddles and their ends with a learned potential, and not DFT (96 atoms): 7 s on one shared H100.", "rev-vdW-DF2 force constants of an adsorbate by finite differences in our DFT code (96 atoms): 1,707 s on 16 vCPUs (Intel Xeon)."]}